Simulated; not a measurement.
{"formula": "FrFe2Se3", "space_group": "Cmcm", "property": "electric field gradients and quadrupole couplings", "method": {"name": "r²SCAN+rVV10", "program": "dft", "known_error": "In our tests on 74 crystals, none a known magnet or with a U, 83 quadrupole couplings lay typically 10% from the measured ones, but small ones can be far off, and in four salts with nearly degenerate d orbitals Fe's Mössbauer splittings were mostly 1.6 to 3 times too large."}, "notes": ["The gradients are for atoms at rest. Vzz is the tensor's principal value of largest size. A site's number counts its element's sites in the structure's order.", "We haven't compared a gradient at Fr with measurement, so the known error doesn't cover it.", "The gradients are those of the magnetic state, whose order, uneven filling of the orbitals or slight distortion can give a site a gradient or an asymmetry that the structure's symmetry forbids. Where it makes a site's atoms differ, the largest is given.", "The values leave out spin–orbit coupling.", "The remaining notes are on the crystal's structure and ground state.", "Nearly all the compounds of Fr from which the hull is built are copies of like elements' compounds, so a missing competing phase is likelier than usual.", "Without a U, the gap in r²SCAN+rVV10 of a compound with moments on an open d shell can be several times too narrow.", "r²SCAN+rVV10 can choose the wrong magnetic order, or give one to a crystal that really has none."], "structure": {"cell": {"a": 9.871, "b": 11.969, "c": 5.75}, "sites": [["Fr", "4c", 0, 0.1605, 0.25], ["Fe", "8e", 0.3638, 0, 0], ["Se", "4c", 0, 0.6213, 0.25], ["Se", "8g", 0.2343, 0.8885, 0.25]], "relaxed_in": "r²SCAN+rVV10", "starting_structure": "a guess, made by putting other elements into another crystal's structure, with its cell estimated from like compounds, by learned potentials and a fit to DFT's volumes"}, "values": {"sites": {"Fr": {"Vzz_1e21_V_per_m2": -4.45, "asymmetry": 0.63}, "Fe": {"Vzz_1e21_V_per_m2": 3.4, "asymmetry": 0.76, "Vzz_axis": "at 34° to its shortest bond (to Se)"}, "Se1": {"Vzz_1e21_V_per_m2": -2.78, "asymmetry": 0.06}, "Se2": {"Vzz_1e21_V_per_m2": -8.47, "asymmetry": 0.27}}}, "ground_state": {"method": "r²SCAN+rVV10", "program": "dft", "energy_above_hull_meV_per_atom": 0, "magnetic_order": "antiferromagnetic"}, "notes_on_the_results": {"notes": ["By Löwdin's projections, Fe's d orbitals hold 6.50 electrons, and dxy + dx²−y² − (dxz + dyz)/2 − dz² is +0.24, with z along the axis of Vzz. These counts move charge from anions to cations, so they compare only between sites with like neighbours, and to about 0.03 electron. A positive imbalance makes Vzz more positive, but uneven p orbitals, which aren't counted, often outweigh it."]}, "run_times": {"this_property": ["r²SCAN+rVV10 single point with electric field gradients (24 atoms, 60 k-points, spin-polarised): 88 s on 16 vCPUs (Intel Xeon).", "r²SCAN+rVV10 single point (24 atoms, 60 k-points, spin-polarised): 82 s on 16 vCPUs (Intel Xeon).", "Together these used 45 vCPU-minutes."]}}